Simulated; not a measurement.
{"formula": "Ti4PdCu", "space_group": "P4/mmm", "property": "electric field gradients and quadrupole couplings", "method": {"name": "r²SCAN", "program": "our DFT code", "known_error": "In our tests on 74 crystals, 83 quadrupole couplings of various elements lay typically 10% from the measured ones, and within 25% four times in five, though small ones can be far off."}, "notes": ["The gradients are for atoms at rest. Vzz is the tensor's principal value of largest size. A coupling is the size of eQVzz/h, for the isotope's tabulated quadrupole moment Q (Stone, IAEA, INDC(NDS)-0833, 2021). A site's number counts its element's sites in the structure's order.", "The gradient at Pd is what is left of large parts that cancel. In our repeats of gradients over 0.3 × 10²¹ V/m² that passed our other checks, our DFT code's and VASP's sizes differed by over a quarter at 3 of 36 sites of Pd and 12 of 55 of Pt."], "caution": "Some of these results are doubtful; see the notes after them.", "values": {"sites": {"Ti1": {"Vzz_1e21_V_per_m2": 0.15, "asymmetry": 0.0, "isotope": "49Ti", "quadrupole_coupling_size_MHz": 0.887, "highest_NQR_line_MHz": 0.19}, "Ti2": {"Vzz_1e21_V_per_m2": -1.08, "asymmetry": 0.0, "isotope": "49Ti", "quadrupole_coupling_size_MHz": 6.47, "highest_NQR_line_MHz": 1.39}, "Pd": {"Vzz_1e21_V_per_m2": -2.52, "asymmetry": 0.0, "isotope": "105Pd", "quadrupole_coupling_size_MHz": 40.2, "highest_NQR_line_MHz": 12.0}, "Cu": {"Vzz_1e21_V_per_m2": -4.76, "asymmetry": 0.0, "Vzz_axis": "along c", "isotope": "63Cu", "quadrupole_coupling_size_MHz": 25.3, "highest_NQR_line_MHz": 12.7}}}, "structure": {"cell": {"a": 2.925, "c": 10.942}, "sites": [["Ti", "2g", 0, 0, 0.3426], ["Ti", "2h", 0.5, 0.5, 0.1693], ["Pd", "1a", 0, 0, 0], ["Cu", "1d", 0.5, 0.5, 0.5]], "relaxed_in": "r²SCAN", "starting_structure": "a calculated one from the Open Quantum Materials Database"}, "ground_state": {"method": "r²SCAN", "program": "our DFT code", "energy_above_hull_meV_per_atom": 9, "magnetic_order": "none"}, "notes_on_the_results": {"notes": ["By Löwdin's projections, Cu's d orbitals hold 9.67 electrons, and dxy + dx²−y² − (dxz + dyz)/2 − dz² is −0.02, with z along the axis of Vzz. These counts move charge from anions to cations, so they compare only between sites with like neighbours, and to about 0.03 electron. A positive imbalance makes Vzz more positive, but uneven p orbitals, which aren't counted, often outweigh it.", "At Ti1, Ti2 and Pd, a coarser mesh of k-points may change the gradient by up to a quarter, or by 0.04 × 10²¹ V/m² where it is small."]}, "run_times": {"this_property": ["Our DFT code, r²SCAN single point with electric field gradients (6 atoms, 4,000 k-points): 10 s on 16 vCPUs (AMD EPYC).", "Our DFT code, r²SCAN single point with electric field gradients (6 atoms, 1,936 k-points): 20 s on 4 vCPUs (AMD EPYC).", "Our DFT code, r²SCAN single point (6 atoms, 864 k-points): 14 s on 4 vCPUs (AMD EPYC).", "Together these used 4.9 vCPU-minutes."]}}